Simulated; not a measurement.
{"formula": "Nb2VMo2", "space_group": "R-3m", "property": "Bader charges", "method": {"name": "r²SCAN, with Bader's analysis of the density", "program": "our DFT code", "known_error": "In our tests on over 100 crystals, our DFT code's and VASP's mean charges of an element differed by 0.01 e in the median, and by about 0.3 e at most, in perchlorates, where our DFT code's match a calculation with all the electrons."}, "notes": ["A Bader charge is not an oxidation state: in a salt it's usually smaller, and in an alloy it also counts how the atoms share the space.", "Our own script averages the atoms' charges, and gives any maximum of the density on a bond between two like atoms of a non-metal or metalloid to those atoms.", "Electrons between the atoms, as in an electride, count as an atom's unless the density has a maximum there."], "structure": {"cell": {"a": 4.442, "c": 14.04}, "sites": [["Nb", "6c", 0, 0, 0.2043], ["V", "3a", 0, 0, 0], ["Mo", "6c", 0, 0, 0.3999]], "relaxed_in": "r²SCAN", "starting_structure": "a calculated one from the Alexandria database"}, "values": {"mean_charges_e": {"Nb": 0.33, "V": 0.62, "Mo": -0.64}, "mean_basin_volumes_Å3": {"Nb": 15.7, "V": 11.8, "Mo": 18.4}}, "ground_state": {"method": "r²SCAN", "program": "our DFT code", "energy_above_hull_meV_per_atom": 46, "magnetic_order": "none"}, "run_times": {"this_property": ["Our DFT code, r²SCAN single point with Bader charges (5 atoms, 11×11×11 k-mesh): 24 s on 4 vCPUs (AMD EPYC)."]}}